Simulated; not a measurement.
{"formula": "SrAuGa6", "space_group": "P4/mmm", "property": "relaxed structure and formation energy", "method": {"name": "r²SCAN", "program": "dft", "known_error": "On alloys and other crystals with few anions or none in our tests, it missed measured formation enthalpies by 0.05 eV per atom and volumes by 1.5% on average. Its competing phases and elements may have used one too. Put on one zero, their energies agreed within 0.13 meV per atom in nine of ten, but about one magnetic run in fifty ended in another state."}, "notes": ["A learned potential took the relaxation's first steps, and DFT finished it. No distortion of lower symmetry was looked for, except any that an order of spins or orbitals brings, so the crystal may be unstable against one.", "The values with spin–orbit coupling rest on a further run, with no atom moved. All the others leave it out.", "The hull is built from a list of measured and predicted phases of these elements, in the same method. Most of those were relaxed by a learned potential and then loosely by DFT, which in a few left the potential's cell as it was.", "In our tests the cohesive energies of 22 transition metals missed by 0.4 eV per atom on average, and a compound carries its elements' errors in proportion.", "The states at the Fermi level are averaged over about 0.1 eV.", "A label such as Ga1 counts that element's sites, in the structure's order.", "The formation energy is relative to fcc Sr (ferromagnetic in r²SCAN, unlike the real metal; the moments lower that metal by about 8 meV per Sr atom), fcc Au and α-Ga.", "Our list of phases has no other structure of this formula, so none was compared."], "values": {"formation_energy_eV_per_atom": -0.391, "energy_above_hull_meV_per_atom": 0, "cohesive_energy_eV_per_atom": 3.17, "band_gap_eV": 0.0, "states_at_fermi_level_per_eV_per_atom": 0.29, "unenhanced_sommerfeld_coefficient_mJ_per_K2_per_mol_of_atoms": 0.68, "density_g_per_cm3": 7.24, "volume_Å3_per_atom": 20.14, "magnetic_order": "none", "formation_energy_with_spin_orbit_eV_per_atom": -0.4, "band_gap_with_spin_orbit_eV": 0.0, "states_at_fermi_level_with_spin_orbit_per_eV_per_atom": 0.29, "dimensions_of_bonding": 3, "is_polar": false, "nearest_neighbours_Å": {"Ga–Ga": 2.49, "Au–Ga": 2.65, "Sr–Ga": 3.42}, "neighbours": {"Sr": "16 Ga at 3.42 Å", "Au": "8 Ga at 2.65 Å [cube]", "Ga1": "5 Ga (1 at 2.49 and 4 at 2.62 Å) and 4 Sr at 3.42 Å", "Ga2": "7 Ga (2 at 2.62, 1 at 2.77 and 4 at 3.19 Å), 2 Au at 2.65 Å and 2 Sr at 3.42 Å"}, "shortest_distances_of_other_pairs_Å": {"Sr–Au": 3.96}, "lowest_mixture_of_other_formulas": [{"formula": "SrGa4", "space_group": "I4/mmm", "share_of_atoms": 0.625, "formation_energy_eV_per_atom": -0.479, "structure_is_from": "the Materials Project"}, {"formula": "AuGa2", "space_group": "Fm-3m", "share_of_atoms": 0.375, "formation_energy_eV_per_atom": -0.225, "structure_is_from": "the Materials Project"}], "energy_above_that_mixture_meV_per_atom": -7}, "structure": {"cell": {"a": 4.511, "c": 7.918}, "sites": [["Sr", "1a", 0, 0, 0], ["Au", "1b", 0, 0, 0.5], ["Ga", "2h", 0.5, 0.5, 0.157], ["Ga", "4i", 0, 0.5, 0.3252]], "relaxed_in": "r²SCAN", "before_relaxation": {"source": "a calculated one from the Open Quantum Materials Database", "space_group": "P4/mmm", "cell": {"a": 4.556, "c": 8.041}, "sites": [["Sr", "1a", 0, 0, 0], ["Au", "1b", 0, 0, 0.5], ["Ga", "2h", 0.5, 0.5, 0.1555], ["Ga", "4i", 0, 0.5, 0.3244]]}}, "notes_on_the_results": {"notes": ["The relaxed crystal is itself among the listed phases, one from OQMD.", "No moments survive from a start with parallel spins."]}, "run_times": {"relaxation_and_ground_state": ["The learned potential PET-MAD, first guess at the structure, which DFT may not use (8 atoms): 21 s on 4 vCPUs (AMD EPYC).", "r²SCAN single point, 4 runs (8 atoms): from 8 s (75 k-points, spin-polarised) to 14 s (512 k-points) on 4 vCPUs (AMD EPYC), summing to 42 s.", "r²SCAN relaxation (8 atoms, 294 k-points, 5 steps): 14 s on 4 vCPUs (AMD EPYC).", "r²SCAN single point with band energies (8 atoms, 294 k-points, bands at 148 k-points): 21 s on 4 vCPUs (AMD EPYC).", "r²SCAN single point with density of states (8 atoms, 128 k-points, 1,024-point k-mesh for the density of states): 17 s on 4 vCPUs (AMD EPYC).", "r²SCAN+SOC single point with density of states (8 atoms, 128 k-points, 1,024-point k-mesh for the density of states): 20 s on 16 vCPUs (AMD EPYC).", "Together these used 13 vCPU-minutes."]}}